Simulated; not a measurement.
{"formula": "LaCoGe", "space_group": "Pnma", "property": "plasma frequency and Fermi velocity", "method": {"name": "r²SCAN", "program": "The DFT code and BoltzTraP2 26.3.1", "known_error": "In our tests on 28 metals, its plasma frequencies missed the measured ones by 13% in the median and were mostly too high, most of all in the magnets Fe and FeSn, at 1.7 and 2.6 times the measured."}, "notes": ["BoltzTraP2 interpolated the bands from 1786 irreducible k-points. The sums over the Fermi surface are at 300 K, without spin–orbit coupling. The plasma frequency is Drude's, unscreened. All electrons are taken to have one mean free path λ, which isn't calculated. Correlations that make electrons heavier are left out.", "These are the figures of the magnetic order that is given, and can change much with that order.", "The remaining notes are on the crystal's structure and ground state.", "r²SCAN puts the magnetic metals Cr, Fe and Co too low in energy beside many of their compounds, so one that has been made can seem unstable, most of all where that element is among its competing phases.", "r²SCAN can give a metal moments that are too large, or that the real one lacks, and can choose the wrong order."], "caution": "The crystal's structure or ground state is in some doubt; see the notes after the results.", "values": {"plasma_frequency_eV": 1.76, "rms_fermi_velocity_1e5_m_per_s": 2.27, "resistivity_times_mean_free_path_1e-16_ohm_m2": 40.3, "lowest_plasma_frequency_eV": 1.58, "highest_plasma_frequency_eV": 1.92, "resistivity_times_mean_free_path_along_best_axis_1e-16_ohm_m2": 33.2, "resistivity_times_mean_free_path_along_worst_axis_1e-16_ohm_m2": 48.4}, "structure": {"cell": {"a": 7.618, "b": 4.547, "c": 6.814}, "sites": [["La", "4c", 0.0329, 0.25, 0.1807], ["Co", "4c", 0.3575, 0.25, 0.926], ["Ge", "4c", 0.1846, 0.25, 0.6123]], "relaxed_in": "r²SCAN", "starting_structure": "a calculated one from the Alexandria database"}, "ground_state": {"method": "r²SCAN", "program": "dft", "energy_above_hull_meV_per_atom": 107, "magnetic_order": "antiferromagnetic"}, "notes_on_the_results": {"notes": ["The plasma frequency is 1.92 eV along a, 1.75 along b and 1.58 along c, with a root mean square of 1.76. On their own k-mesh, these sums have 0.45 states per eV and atom at the Fermi level.", "The resistivity times λ is 33.2 × 10⁻¹⁶ Ω m² along a, 42.3 along b and 48.4 along c, with a harmonic mean of 40.3.", "The remaining notes are on the crystal's structure and ground state.", "Another structure of this formula, a measured one (COD 1528194) in space group P4/nmm, lies 71 meV per atom below the crystal."]}, "run_times": {"this_property": ["r²SCAN single point with band energies, 9 runs (12 atoms, 400 k-points, spin-polarised): from 38 s (bands at 237 k-points) to 2.1 min (bands at 320 k-points) on 16 vCPUs (Intel Xeon), summing to 13 min.", "BoltzTraP2, band interpolation and Boltzmann transport, 4 runs (12 atoms, 14 bands): from 3 s (95 irreducible k-points) to 15 s (1,786 irreducible k-points) on 4 vCPUs (Intel Xeon), summing to 27 s.", "Together these used 3.4 vCPU-hours."]}}